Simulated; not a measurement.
{"property": "binding energies and charge levels of a defect pair", "host": "silicon", "formula": "Si", "space_group": "Fd-3m", "defect": "Al on a site of Si next to an interstitial F", "symbol": "Al_Si–F_i", "method": "The defects' values and the gaps are calculated by DFT, and not measured. The main ones are the hybrid HSE06's, with r²SCAN's beside them where those were obtained. The program is the DFT code, a plane-wave PAW code, at 420 eV, with one mean-value k-point in each supercell. In every functional the cell is held at r²SCAN's lattice, and the host's sites and the distances between them are r²SCAN's. At each charge r²SCAN relaxed many starts in the small cell (sites, bonds made or broken, spins and random moves), and the best of those in the main cell. HSE06 then relaxed the best few at the charges that might be stable, with further starts where a carrier might settle on one atom. In the main cell the lowest states' energies add r²SCAN's change from that k-point to a 2×2×2 mesh. Charged cells have Kumagai and Oba's correction (Phys. Rev. B 89, 195205), by our own code, with the static permittivity. Band edges are the perfect crystal's in the same functional, a hybrid's from a coarse mesh plus r²SCAN's change to a fine one, and they aren't shifted to the measured gap. As a check of the size, r²SCAN's lowest structures were relaxed again in the large cell. There is no spin–orbit coupling, dispersion term or vibrational energy. Each run's spin is collinear and fixed. Open shells with no net spin were tried only on dangling bonds in a covalent crystal, or where some moments had turned over by themselves. Holes on separate anions were mostly tried only with parallel spins, so their net spin is undecided.", "known_error": "Against 60 measured levels of pairs, most of them in Si and none a deep one in an oxide, this method's HSE06 missed by 0.09 eV on average and by at most 0.42, so close levels or spins may be in the wrong order, and 14 of the 60 came out metastable or at or beyond a band's edge. Against 18 measured binding energies HSE06 missed by 0.21 eV on average and by at most 0.74, nearly always binding too strongly. Other functionals' values weren't checked against measurements. Levels in wide-gap oxides and nitrides are probably less sure, since they move with the share of exact exchange. The large cell moved about 95% of r²SCAN's levels and bindings by 0.09 eV or less, though it tends to move a layered host's further. Searching 61 defects again, with three times the random moves, found a lower state in HSE06 for 5 of them, by 0.2 to 0.5 eV, and at 7 of 183 stable charges.", "definitions": "The two parts are nearest neighbours of their kinds of site, and an interstitial lies beside its partner or on an atom beside it. A binding energy is the separate parts' energy less the pair's, so it's positive where they attract. At a fixed charge the parts share it in the cheapest way that their counted states allow, which may leave a hole (h⁺) or an electron (e⁻) to the crystal. At a given Fermi level each has its own stable charge, and electrons come and go at that level. A neutral defect is the lowest of its neutral state and its charged ones with their carriers given to the crystal, at the band's edge or self-trapped. Each charge has the lowest sites, shape and spin that were found for it, so a level may join states on unlike sites. Levels are thermodynamic. Stable charges, structures and unlabelled values are HSE06's. A level at or just beyond an edge is of a localised state, and may lie inside the real gap, above all where HSE06's is too narrow. Another functional's values are for the same charges, from its own valence band, and may lie outside its own gap. They're left out where no such state was obtained in it, or its lowest isn't counted. A state isn't counted if a carrier has over 30% of its weight spread on the far half of the atoms, so shallow, hydrogen-like levels are missing, and such a donor or acceptor shows as charged across the gap. Nor is one in which the host breaks down at an extreme charge, by joining its anions with more holes than the parts bring or by further atoms leaving their sites, though most that have a milder charge's shape do count, as do most pairs with v_O at +2. Such states weren't searched in full. A state's energy is its cell's less the perfect cell's, with its electrons exchanged at the valence band's top and no reservoir for its atoms. Its nearest atoms are in Å from its middle. An atom's moment is the spin in its share of the cell, which can be a neighbour's dangling bond's. A small v is a vacancy.", "notes_with_values_in_HSE06_unless_they_name_another_method": [], "band_gap_eV": {"HSE06": 1.14, "r2SCAN": 0.77}, "binding_energies": {"at_fixed_charge": [{"reaction": "Al_Si(-1) + F_i(+1) → Al_Si–F_i(0)", "binding_eV": {"HSE06": 1.27, "r2SCAN": 1.29, "r2SCAN_in_the_large_cell": 1.29}}], "by_fermi_level_in_HSE06": [{"fermi_level": "the valence band's top", "reaction": "Al_Si(-1) + F_i(+1) → Al_Si–F_i(0)", "binding_eV": {"HSE06": 1.27}}, {"fermi_level": "mid-gap", "reaction": "Al_Si(-1) + F_i(+1) → Al_Si–F_i(0)", "binding_eV": {"HSE06": 1.27}}, {"fermi_level": "the conduction band's bottom", "reaction": "Al_Si(-1) + F_i(-1) → Al_Si–F_i(0) + 2 e⁻", "binding_eV": {"HSE06": 0.59}}], "between_neutral_defects_in_HSE06": {"binding_eV": {"HSE06": 2.41}, "with_their_carriers_in_the_crystal": ["Al_Si(-1)", "F_i(+1)"]}}, "stable_charges_in_HSE06": [0], "charge_transition_levels": [], "parts_alone": {"Al_Si": {"stable_charges_in_HSE06": [-1], "charge_transition_levels": []}, "F_i": {"stable_charges_in_HSE06": [1, -1], "charge_transition_levels": [{"transition": "(+1/-1)", "above_valence_band_eV": {"HSE06": 0.8, "r2SCAN": 0.55, "r2SCAN_in_the_large_cell": 0.56}, "below_conduction_band_in_HSE06_eV": 0.34}]}}, "states": [{"method": "HSE06, with r²SCAN's change to the finer mesh in its energy", "charge": 0, "stable_for_fermi_levels_eV": [0.0, 1.14], "net_spin_μB": 0, "structure": "One Al lies 0.58 Å from a 4-fold site of Si, with 1 F at 1.80 Å and 3 Si at 2.39 Å. One F lies between the sites, with 1 Si at 1.68 Å and 1 Al at 1.80 Å. Those two atoms are 1.80 Å apart.", "energy_eV": {"HSE06": -709.026}, "of_which_Kumagai_Oba_correction_eV": 0, "nearest_atoms": ["Al -0.53 0.50 0.53", "F 0.53 -0.50 -0.53", "Si 1.48 -1.51 -1.48", "Si -1.69 1.65 -1.22", "Si -1.68 -1.25 1.67", "Si 1.21 1.65 1.68", "Si 2.63 0.16 -2.64", "Si 2.62 -2.66 0.19", "Si -0.20 -2.65 -2.62"]}], "search": {"charges_tried": [-4, -3, -2, -1, 0, 1, 2], "r2SCAN_relaxations_in_the_small_cell": 347, "r2SCAN_relaxations_in_the_main_cell": 17, "HSE06_relaxations": 1}, "host_crystal": {"lattice": "relaxed in r²SCAN", "primitive_cell_Å": ["0.0000 2.7221 -2.7221", "-2.7221 -2.7221 0.0000", "0.0000 2.7221 2.7221"], "atoms_Å": ["Si -2.0415 0.6805 -2.0416", "Si -0.6805 2.0416 2.0416"], "static_permittivity_in_r2SCAN_xx_yy_zz": [11.7, 11.7, 11.7], "supercells": {"small": {"atoms": 64, "nearest_image_Å": 10.9}, "main": {"atoms": 216, "nearest_image_Å": 16.3, "matrix": [[-3, -6, -3], [-3, 0, 3], [-3, 0, -3]], "k_point": [0.23, -0.23, -0.25]}, "large": {"atoms": 512, "nearest_image_Å": 21.8}}}, "run_times": ["search of many r²SCAN relaxations, four at a time, in the small cell, 11 runs (64 to 65 atoms): 233 to 953 s each on 16 vCPUs (AMD EPYC).", "r²SCAN relaxation, in the main cell, 18 runs: 70 to 485 s each on 8 vCPUs (AMD EPYC, Intel Xeon).", "HSE06 band edges, in the primitive cell (2 atoms): 7 s on 32 vCPUs (AMD EPYC).", "r²SCAN band edges, in the primitive cell, 2 runs (2 atoms): 6 to 14 s each on 32 vCPUs (AMD EPYC).", "HSE06 relaxation, in the main cell, 2 runs: 7 to 8 s each on one H100.", "r²SCAN single point, in the main cell on 2×2×2 k-points, 6 runs: 87 to 227 s each on 16 vCPUs (AMD EPYC).", "r²SCAN single point, in the main cell: 64 s on 8 vCPUs (AMD EPYC).", "r²SCAN relaxation, in the large cell: 113 s on 32 vCPUs (AMD EPYC).", "r²SCAN relaxation, in the large cell: 9 s on one H100."]}